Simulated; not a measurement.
{"material": "amorphous SiO₂/largely crystalline HfO₂ with an oxide layer of 75% Ga and 25% Pr", "family": "dipole layers between amorphous silica and largely crystalline hafnia", "design": {"dopant": "Ga", "codopant": "Pr", "share": 25}, "added_cations_1e14_per_cm2": {"Ga": 5.44, "Pr": 1.81}, "method": "Learned potentials made this structure. NEP89 quenched the two films, and PET-MAD relaxed them, and then, with every mass set to 25 u, melted the middle of the stack at 5000 K, held it at 3200 K for 4.5 ps, cooled it to 1400 K in 9 ps and then to 100 K, and relaxed it. r²SCAN in our DFT code at 500 eV (PAW, Γ point, dipole correction) then relaxed it for up to 12 steps, towards 0.12 eV/Å. Atoms tagged 0 stayed where the potentials put them, and those tagged 2 moved as one body. The undoped stacks' and crystalline oxides' values were calculated beforehand in our DFT code, with the same PAW files. A threshold shift is the vacuum step of a blank, which is the same stack with a layer of HfO₂, less this stack's. The learned potential is poor for open 4f shells, so it melted La in place of Pr, and only the DFT relaxation tells the two apart. There Pr is trivalent, with its 4f electrons held in the core, so their levels are left out of the gap.", "check_against_measurements": "This method missed its check: for six elements, differences between mean shifts were 0.32 V off, where 0.25 was allowed and predicting no change gives 0.44. That supports a large change's direction, and not its size. The other quantities are unchecked. No measured shift was compared for Ga. No measured shift was compared for Pr.", "limits": "There is no silicon channel, gate metal or fixed charge, and the layer was put at the interface by hand. The potentials have no explicit long-range electrostatics. PET-MAD's energies favour large dipoles more than r²SCAN's do, so it probably exaggerates differences between layers. The slab's free faces can set its gap. The melt's height is fixed by an assumed volume for each oxide, which the added thickness mostly repeats.", "note": "This is one small glass. Its step scatters from glass to glass by 0.6 to 1.2 V, depending on the layer, so only the mean of many is a prediction. A state's shares are as our DFT code divides it among the atoms, and another division would give other shares.", "caution": "Some of these results are doubtful; see the notes after them.", "zero_of_the_shifts": "The blank only adds HfO₂ to HfO₂, which should shift nothing, yet its vacuum step lies 0.26 ± 0.05 V from that of the stack with no layer, for an unknown cause. So the zero of these shifts is unsure by about that much, and those from the blank were mostly more negative than the measured ones. This layer's mean shift is negative from the blank and positive from the stack with no layer, so the calculation doesn't show which way it moves a threshold.", "threshold_shift_of_all_cells_V": {"mean": -0.034, "standard_error": 0.068, "cells": 127, "mean_from_the_stack_with_no_layer": 0.227}, "r2SCAN": {"vacuum_step_hafnia_less_silica_eV": -0.652, "slab_gap_eV": 4.046, "highest_filled_state_shares": {"Si": 0.0, "O": 0.96, "Hf": 0.04, "Ga": 0.0, "Pr": 0.0}, "lowest_empty_state_shares": {"Si": 0.04, "O": 0.59, "Hf": 0.08, "Ga": 0.25, "Pr": 0.04}, "threshold_shift_V": -0.744, "largest_force_left_eV_per_angstrom": 0.095, "dopants": {"Ga": {"effective_coordination_number": 4.15, "oxygen_bond_angstrom": 1.875, "share_of_its_oxygens_on_Si": 0.2, "share_of_its_oxygens_on_Hf": 0.65}, "Pr": {"effective_coordination_number": 6.25, "oxygen_bond_angstrom": 2.491, "share_of_its_oxygens_on_Si": 0.23, "share_of_its_oxygens_on_Hf": 0.62}}, "Si_O_Si_bridges": 46, "oxygens_on_one_Si": 4, "O_O_bonds": 0}, "structure_from_the_learned_potentials": {"cell_angstrom": [10.5, 10.5, 29.0], "elements": "Si O O Si O O O O O O O O O O Si O O O O Si O Si O Si O O O Si O O Si O Si Si O O O O O Si O O Si Si Si Si Si O O O O O O Si Si O O O Si Si Si Si O O O O O O Si Si O O O O Hf O O Hf Hf O O Hf O O O O O Hf Hf O O Hf Hf O O Hf O O O O O Hf O O O Hf Hf Hf O O Hf O O O Hf O O O O O O O O Hf O Hf Hf Hf Hf O O O O O O O O Hf Hf Hf Hf O O O Ga Ga O O O O O Pr O O Ga O Ga Ga Ga O O Pr O O", "tags": "10011111001101001000000010101101100110010001010000011001001111001111100122122122222111111222112121112121222112121222112211221121211122121222111111111111111111111111", "positions_angstrom": [[5.436, 5.179, 10.046], [6.033, 1.217, 6.443], [3.886, 8.082, 8.759], [3.018, 3.327, 11.14], [1.548, 0.84, 12.361], [0.762, 6.383, 12.007], [10.346, 0.262, 10.091], [6.824, 4.465, 10.576], [4.447, 2.524, 8.169], [1.002, 2.716, 5.406], [2.305, 1.934, 14.72], [7.723, 2.174, 11.558], [8.086, 0.843, 8.129], [1.398, 7.817, 9.83], [3.244, 1.565, 8.699], [6.092, 9.52, 7.975], [1.562, 3.984, 11.448], [9.304, 9.105, 8.178], [6.905, 5.936, 6.171], [1.547, 9.244, 6.01], [5.449, 5.414, 8.422], [9.769, 4.477, 8.639], [0.288, 3.91, 7.538], [2.596, 6.413, 6.133], [6.769, 10.478, 12.881], [10.462, 9.365, 5.731], [7.915, 10.201, 10.456], [6.982, 0.121, 7.145], [3.475, 2.683, 12.547], [4.129, 4.307, 10.508], [2.14, 1.703, 6.021], [9.36, 4.331, 11.782], [4.715, 7.917, 11.53], [4.805, 9.402, 8.946], [7.857, 9.764, 6.077], [8.921, 3.337, 9.438], [3.078, 7.8, 11.778], [8.753, 5.523, 7.948], [1.642, 5.239, 5.535], [2.822, 1.38, 13.291], [5.622, 3.816, 6.27], [9.032, 7.354, 6.114], [8.516, 5.862, 6.384], [7.871, 0.555, 11.845], [4.952, 2.414, 6.619], [0.276, 0.038, 11.708], [9.152, 8.893, 6.542], [4.192, 6.049, 6.113], [2.104, 0.169, 5.469], [2.278, 7.878, 5.428], [9.487, 4.816, 5.524], [2.796, 2.058, 10.144], [0.631, 8.982, 11.986], [5.515, 5.344, 6.786], [2.284, 7.912, 8.51], [5.092, 9.229, 10.569], [2.138, 6.531, 7.688], [2.01, 1.713, 7.657], [8.971, 10.373, 9.194], [1.502, 7.733, 11.435], [0.306, 4.992, 11.288], [8.163, 3.591, 10.867], [3.814, 0.082, 8.537], [1.738, 9.137, 7.613], [0.118, 5.309, 9.725], [9.393, 0.453, 12.533], [5.289, 6.612, 10.748], [4.077, 0.331, 13.45], [5.611, 0.288, 14.056], [0.465, 4.179, 5.948], [3.65, 2.209, 5.671], [5.352, 7.942, 13.007], [7.334, 10.149, 23.528], [2.086, 3.138, 23.545], [7.536, 8.456, 19.426], [2.086, 10.142, 23.533], [4.529, 6.635, 23.594], [2.18, 8.481, 19.486], [5.958, 3.138, 22.054], [9.773, 3.142, 23.591], [7.333, 3.145, 23.521], [0.713, 10.143, 22.061], [9.775, 6.645, 23.585], [1.083, 6.752, 16.291], [0.686, 8.622, 18.053], [8.704, 10.146, 19.244], [3.448, 3.077, 19.528], [4.818, 3.076, 18.034], [7.631, 4.936, 19.452], [2.086, 6.645, 23.543], [4.529, 3.133, 23.589], [0.715, 3.144, 22.07], [2.295, 4.865, 19.516], [8.744, 6.666, 19.644], [10.098, 4.893, 21.776], [4.458, 10.156, 17.474], [2.122, 8.39, 21.581], [1.112, 10.159, 20.057], [6.33, 10.128, 19.986], [6.212, 5.03, 17.848], [7.37, 8.392, 21.576], [10.261, 6.713, 18.077], [10.096, 8.394, 21.77], [0.956, 6.668, 19.819], [2.125, 4.895, 21.588], [8.628, 8.393, 23.158], [3.378, 1.385, 23.166], [7.412, 1.344, 19.33], [0.917, 4.814, 18.017], [7.372, 4.9, 21.572], [2.237, 1.323, 19.458], [4.529, 10.135, 23.592], [6.186, 6.689, 19.88], [9.775, 10.143, 23.584], [8.625, 1.393, 23.155], [7.369, 1.394, 21.57], [3.328, 1.477, 17.475], [3.517, 10.135, 19.272], [10.097, 1.396, 21.771], [4.842, 1.386, 21.77], [4.465, 3.516, 16.098], [5.196, 4.934, 13.705], [4.847, 4.889, 21.779], [3.378, 8.385, 23.167], [6.18, 3.17, 19.774], [4.795, 6.644, 18.383], [8.625, 4.893, 23.158], [9.705, 10.034, 17.415], [5.959, 10.139, 22.059], [0.951, 3.093, 19.899], [8.73, 1.582, 17.558], [2.844, 9.812, 16.128], [2.122, 1.398, 21.582], [4.845, 8.387, 21.776], [8.254, 10.014, 15.943], [7.335, 6.644, 23.537], [8.692, 3.22, 19.49], [0.716, 6.644, 22.067], [5.964, 6.639, 22.064], [3.381, 4.886, 23.172], [10.204, 3.052, 18.081], [3.476, 6.65, 19.851], [3.578, 5.037, 17.897], [0.824, 1.268, 17.989], [7.438, 5.342, 16.362], [2.473, 7.961, 16.141], [7.445, 3.869, 15.343], [6.042, 8.516, 17.831], [0.077, 3.176, 16.087], [5.859, 1.261, 17.923], [6.135, 1.758, 14.499], [8.866, 1.794, 15.139], [8.689, 8.095, 17.547], [3.654, 6.749, 15.356], [1.806, 0.919, 16.199], [0.157, 0.243, 15.743], [5.693, 3.537, 14.725], [5.185, 6.643, 14.293], [7.064, 8.667, 16.173], [5.603, 9.79, 15.392], [3.478, 8.108, 17.784], [2.236, 4.612, 15.85], [8.849, 5.158, 17.559], [6.735, 6.904, 15.543]]}, "structure_after_r2SCAN": {"cell_angstrom": [10.5, 10.5, 29.0], "elements": "Si O O Si O O O O O O O O O O Si O O O O Si O Si O Si O O O Si O O Si O Si Si O O O O O Si O O Si Si Si Si Si O O O O O O Si Si O O O Si Si Si Si O O O O O O Si Si O O O O Hf O O Hf Hf O O Hf O O O O O Hf Hf O O Hf Hf O O Hf O O O O O Hf O O O Hf Hf Hf O O Hf O O O Hf O O O O O O O O Hf O Hf Hf Hf Hf O O O O O O O O Hf Hf Hf Hf O O O Ga Ga O O O O O Pr O O Ga O Ga Ga Ga O O Pr O O", "tags": "10011111001101001000000010101101100110010001010000011001001111001111100122122122222111111222112121112121222112121222112211221121211122121222111111111111111111111111", "positions_angstrom": [[5.433, 5.24, 10.044], [6.033, 1.217, 6.443], [3.886, 8.082, 8.759], [3.01, 3.42, 11.072], [1.56, 0.942, 12.215], [0.724, 6.444, 11.988], [10.36, 0.298, 10.032], [6.804, 4.496, 10.572], [4.447, 2.524, 8.169], [1.002, 2.716, 5.406], [2.304, 2.098, 14.508], [7.717, 2.203, 11.516], [8.086, 0.843, 8.129], [1.38, 7.834, 9.815], [3.244, 1.565, 8.699], [6.092, 9.52, 7.975], [1.561, 4.05, 11.481], [9.304, 9.105, 8.178], [6.905, 5.936, 6.171], [1.547, 9.244, 6.01], [5.449, 5.414, 8.422], [9.769, 4.477, 8.639], [0.288, 3.91, 7.538], [2.596, 6.413, 6.133], [6.768, 10.495, 12.756], [10.462, 9.365, 5.731], [7.938, 10.195, 10.411], [6.982, 0.121, 7.145], [3.569, 2.756, 12.422], [4.072, 4.432, 10.431], [2.14, 1.703, 6.021], [9.343, 4.368, 11.765], [4.712, 7.983, 11.482], [4.805, 9.402, 8.946], [7.857, 9.764, 6.077], [8.909, 3.35, 9.43], [3.079, 7.81, 11.733], [8.753, 5.523, 7.948], [1.642, 5.239, 5.535], [2.843, 1.474, 13.131], [5.622, 3.816, 6.27], [9.032, 7.354, 6.114], [8.516, 5.862, 6.384], [7.885, 0.582, 11.768], [4.952, 2.414, 6.619], [0.293, 0.099, 11.646], [9.152, 8.893, 6.542], [4.192, 6.049, 6.113], [2.104, 0.169, 5.469], [2.278, 7.878, 5.428], [9.487, 4.816, 5.524], [2.757, 2.144, 10.094], [0.66, 9.052, 11.961], [5.515, 5.344, 6.786], [2.284, 7.912, 8.51], [5.082, 9.3, 10.548], [2.138, 6.531, 7.688], [2.01, 1.713, 7.657], [8.99, 10.383, 9.166], [1.496, 7.777, 11.418], [0.29, 5.038, 11.284], [8.146, 3.63, 10.848], [3.814, 0.082, 8.537], [1.738, 9.137, 7.613], [0.125, 5.311, 9.713], [9.403, 0.518, 12.456], [5.324, 6.695, 10.701], [4.052, 0.381, 13.239], [5.579, 0.376, 13.857], [0.465, 4.179, 5.948], [3.65, 2.209, 5.671], [5.368, 8.094, 12.925], [7.314, 10.333, 23.156], [2.066, 3.322, 23.173], [7.515, 8.628, 19.083], [2.066, 10.327, 23.161], [4.51, 6.819, 23.222], [2.15, 8.664, 19.123], [5.938, 3.322, 21.682], [9.754, 3.326, 23.219], [7.314, 3.329, 23.149], [0.693, 10.327, 21.69], [9.755, 6.829, 23.213], [1.039, 6.925, 15.93], [0.654, 8.795, 17.678], [8.676, 10.31, 18.877], [3.421, 3.259, 19.19], [4.785, 3.238, 17.695], [7.612, 5.121, 19.1], [2.066, 6.829, 23.172], [4.51, 3.317, 23.217], [0.696, 3.328, 21.698], [2.277, 5.042, 19.159], [8.73, 6.848, 19.277], [10.079, 5.077, 21.404], [4.452, 10.326, 17.151], [2.102, 8.575, 21.21], [1.075, 10.342, 19.676], [6.302, 10.312, 19.612], [6.195, 5.183, 17.501], [7.35, 8.576, 21.205], [10.248, 6.882, 17.698], [10.077, 8.578, 21.398], [0.932, 6.844, 19.434], [2.105, 5.079, 21.217], [8.608, 8.577, 22.787], [3.358, 1.57, 22.795], [7.387, 1.521, 18.968], [0.906, 4.981, 17.648], [7.352, 5.085, 21.2], [2.227, 1.497, 19.108], [4.509, 10.319, 23.22], [6.172, 6.852, 19.526], [9.755, 10.327, 23.212], [8.605, 1.577, 22.784], [7.349, 1.578, 21.198], [3.336, 1.639, 17.172], [3.486, 10.292, 18.941], [10.078, 1.58, 21.4], [4.822, 1.57, 21.398], [4.431, 3.694, 15.758], [5.238, 5.074, 13.364], [4.828, 5.073, 21.407], [3.358, 8.569, 22.795], [6.153, 3.342, 19.413], [4.77, 6.806, 18.04], [8.606, 5.077, 22.787], [9.666, 10.193, 17.049], [5.94, 10.323, 21.687], [0.919, 3.27, 19.526], [8.714, 1.754, 17.216], [2.797, 9.978, 15.821], [2.102, 1.582, 21.21], [4.826, 8.571, 21.404], [8.174, 10.195, 15.623], [7.315, 6.828, 23.166], [8.666, 3.407, 19.134], [0.696, 6.828, 21.695], [5.944, 6.823, 21.692], [3.361, 5.07, 22.8], [10.167, 3.238, 17.726], [3.458, 6.824, 19.504], [3.563, 5.198, 17.559], [0.819, 1.461, 17.617], [7.42, 5.455, 16.031], [2.437, 8.124, 15.812], [7.405, 3.978, 15.02], [6.019, 8.661, 17.526], [0.02, 3.36, 15.729], [5.857, 1.437, 17.56], [6.086, 1.869, 14.22], [8.791, 1.95, 14.848], [8.656, 8.253, 17.159], [3.57, 6.842, 15.039], [1.743, 1.056, 15.919], [0.106, 0.4, 15.39], [5.645, 3.654, 14.393], [5.165, 6.719, 14.102], [7.07, 8.779, 15.896], [5.547, 9.918, 15.196], [3.46, 8.264, 17.43], [2.187, 4.772, 15.554], [8.843, 5.313, 17.208], [6.695, 7.021, 15.28]]}, "notes_on_the_results": {"known_limit": "Where our DFT code holds a lanthanide's 4f shell in the core, it uses pslibrary's PAW files with an added f projector. That projector was set by agreement with VASP, so a repeat in VASP isn't wholly independent. "}, "run_times": ["melt and quench of 2 cells with the learned potential PET-MAD, 64 runs (164 atoms): 2,189 to 5,315 s each on 4 vCPUs (AMD EPYC, Intel Xeon).", "r²SCAN relaxation in our DFT code, 127 runs (164 atoms): 112 to 1,288 s each on 16 vCPUs (AMD EPYC, Intel Xeon).", "HSE06 single point in our DFT code, 4 runs (164 atoms): 423 to 804 s each on 16 vCPUs (AMD EPYC, Intel Xeon).", "r²SCAN relaxation in our DFT code (164 atoms): 599 s on 16 vCPUs (AMD EPYC)."]}